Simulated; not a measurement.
{"subject": "Diffusion of one W adatom on monolayer WSe₂ under 1.5% of biaxial tension", "series": ["Adatoms on monolayer WSe₂ under 1.5% of biaxial tension, in which the adatom changes", "W adatoms on monolayer WSe₂, under strain, in which the biaxial strain changes"], "substrate": "The cell has W₁₆Se₃₂ and one adatom, in 13.40 × 13.40 Å at 60°, and is 18.8 Å high. The sheet is free-standing, with no atom held, and its unstrained r²SCAN+rVV10 lattice constant is 3.299 Å. The clean slab was relaxed in each semilocal method, also from one random shake, which found nothing lower by over 0.02 eV.", "method": {"r²SCAN+rVV10": "Plane-wave PAW in the DFT code, with a cutoff of 450 eV (the middle of a smooth one), 2 × 2 k-points centred on Γ, Gaussian smearing of 0.01 eV extrapolated to zero, and a dipole correction. Spin is collinear, with a free moment. Each site and saddle is converged to 0.03 eV/Å on DFT's own forces, and each saddle's DFT curvature along its path is negative or nearly zero, unless a doubt says otherwise. Forces had an SCF tolerance of 1e-6 eV an atom, which is looser than the default. Each energy had the default, and the program's search for lower electronic states.", "rev-vdW-DF2": "Converged in the same way at its own lattice constant (+0.2%), with a cutoff of 420 eV. Its points began at r²SCAN+rVV10's, and it had no search of its own for other sites or paths.", "PBEsol": "Converged in the same way at its own lattice constant (-0.9%), with a cutoff of 420 eV. Its points began at r²SCAN+rVV10's, and it had no search of its own for other sites or paths.", "HSE06+D3(BJ)": "Single points on r²SCAN+rVV10's structures, at 420 eV, with the search for lower electronic states. D3 has its published weights, under which its coefficients can jump along a path, so the barriers are HSE06's without it. Only each route's highest saddle was repeated.", "search": "The learned potential PET-MAD-S v1.6.0 and then PET-OMat-S v1.0.0, corrected to this case's 20 r²SCAN+rVV10 points, proposed the structures. From 7 unlike places it found 2 sites and traced 2 paths between sites. Exchange with the surface's atoms isn't covered. Every energy here is DFT's, but which sites a saddle joins, and the stability of each point in other directions, rest on that corrected potential.", "left_out": "The energies have no zero-point or thermal part, and no spin–orbit coupling. The cell is neutral, and the surface has no defects but those named."}, "known_errors": ["Against 87 measured barriers on flat faces, mostly of metals, r²SCAN+rVV10's median error is 26% (0.08 eV), more often too high than too low, which misses our mark of 20%. Between cases that share an adatom or a substrate and differ by over 0.1 eV, it has the right order in 169 of 186 pairs, with a mean error of 47% of the mean difference. The measurements have errors too, and those of different laboratories sometimes differ severalfold. Only 9 of them aren't on metals (Ge(001), Si(001), TiO2(110), graphene), and there the median error is 31% (0.09 eV), or 26% in PBEsol.", "Against 26 measured adsorption energies of metal atoms, nearly all on metals, r²SCAN+rVV10's median error is 26% (0.53 eV; always guessing the measured median gives 15%), and it binds too strongly in 21. That misses our mark of 10%.", "A harder search from other starts, begun on another potential, was made for 10 random cases of this sort. It changed 1 of 8 barriers by over 0.03 eV (+0.03 eV), and 1 more had a value in only one of the searches. Rearranged structures are only met by chance, and it met one over 0.1 eV below the usual search's lowest in none of those cases. In one its lowest site was 0.4 eV (15%) higher.", "In 5 random cases on sheets, a wider cell changed barriers by a mean of 0.01 eV (2% of their mean size) and at most 0.02 eV, and adsorption energies by a mean of 0.03 eV (1% of their mean size) and at most 0.08 eV. In 1 case the larger cell gave no barrier."], "meanings": "An adsorption energy is from the clean slab and the free atom, and is negative where the atom binds. A barrier for hopping is the highest saddle on the lowest route that was found from the adatom's lowest site to a copy of it, less that site's energy. A structure counts as rearranged, and not as a site, if an atom of the slab has left its place, or if the adatom lies over 2 Å below where it would touch the slab from above (by covalent radii).", "doubts": ["Some of these results are doubtful; see the notes after them."], "energies_eV": {"barrier for hopping, in the easiest direction": {"r²SCAN+rVV10": 0.292, "HSE06": 0.18}, "adsorption energy": {"r²SCAN+rVV10": -1.254, "HSE06+D3(BJ)": -1.453}, "adsorption energy in the rearranged structure": {"r²SCAN+rVV10": -4.193}}, "agreement_between_methods": ["The barrier for hopping spans 0.331 eV among these 4 methods, or 98% of their mean size.", "The adsorption energy spans 0.372 eV among these 4 methods, or 26% of their mean size.", "They agree on the sign of each energy that more than one of them gives."], "rates_per_second": {"about": "At 25, 100, 250 and 400 °C, for crossing one copy of that saddle from the site that its barrier counts from, by transition-state theory with no tunnelling or recrossing. Every method takes r²SCAN+rVV10's prefactors, which treat the adatom alone, on a held slab, as a quantum harmonic oscillator. The prefactors haven't been checked against measurements, and an error of 0.1 eV in a barrier changes a rate 49-fold at 25 °C and 5.6-fold at 400 °C.", "hopping, in the easiest direction": {"prefactor": "5.2e12, 5.1e12, 5.1e12, 5.1e12 (from vibrations of 2.5, 2.5 and 2.5 THz at the site, and 1.5 and 2.0 THz across the saddle)", "r²SCAN+rVV10": "6.0e7, 5.8e8, 7.9e9, 3.3e10", "rev-vdW-DF2": "2.9e6, 5.2e7, 1.4e9, 8.7e9", "PBEsol": "1.2e4, 6.4e5, 6.1e7, 7.6e8", "HSE06": "4.7e9, 1.9e10, 9.4e10, 2.3e11", "fastest_over_slowest": "3.9e5, 3.0e4, 1.5e3, 3.0e2"}}, "routes_in_r²SCAN+rVV10": {"barrier for hopping, in the easiest direction": "Routes of this height span the whole plane. On the corrected potential one of them has 2 moves, of 2.0 and 2.0 Å, and advances by (1.7, -2.9) Å."}, "sites_and_saddles_in_r²SCAN+rVV10": {"lowest site": {"place": "the site above W", "nearest_neighbours_A": "1 Se at 2.56, 2 Se at 2.57, 1 W at 3.20", "height_over_the_clean_slab's_outermost_atom_A": 1.62, "most_displaced_atom_of_the_slab": "Se, by 0.11 Å", "adatom's_Bader_charge_e": 0.43, "adatom's_Hirshfeld_moment_muB": 4.25, "cell's_moment_muB": 6.0, "highest_filled_and_lowest_empty_level_at_the_sampled_k_points_from_the_vacuum_eV": {"r²SCAN+rVV10": [-4.66, -3.92], "HSE06+D3(BJ)": [-4.72, -3.71]}, "atoms_around_the_adatom_A": "W 0.00 0.00 0.00; Se 0.00 -2.03 -1.57; Se 1.76 1.02 -1.56; Se -1.76 1.02 -1.57; W 0.00 0.00 -3.20; Se -3.36 -1.94 -1.62; Se 3.37 -1.94 -1.62; Se 0.00 3.89 -1.62"}, "saddle of the hop": {"energy_over_the_lowest_site_eV": 0.292, "place": "0.7 Å from a hexagon's centre", "nearest_neighbours_A": "2 Se at 2.70", "height_over_the_clean_slab's_outermost_atom_A": 2.12, "most_displaced_atom_of_the_slab": "Se, by 0.03 Å", "adatom's_Bader_charge_e": 0.3, "adatom's_Hirshfeld_moment_muB": 4.94, "cell's_moment_muB": 6.0, "highest_filled_and_lowest_empty_level_at_the_sampled_k_points_from_the_vacuum_eV": {"r²SCAN+rVV10": [-4.5, -3.69], "HSE06+D3(BJ)": [-4.7, -3.49]}, "adatom's_rough_share_of_the_motion_along_the_path": 0.97, "atoms_around_the_adatom_A": "W 0.00 0.00 0.00; Se 1.69 -0.22 -2.10; Se -1.69 -0.22 -2.10; Se 0.00 2.66 -2.11; Se 0.00 -3.14 -2.11; W 0.00 -1.20 -3.75"}, "other site 1": {"energy_over_the_lowest_site_eV": 0.233, "place": "a hexagon's centre", "nearest_neighbours_A": "3 Se at 2.75", "height_over_the_clean_slab's_outermost_atom_A": 1.98, "most_displaced_atom_of_the_slab": "Se, by 0.03 Å", "adatom's_Bader_charge_e": 0.34, "adatom's_Hirshfeld_moment_muB": 4.78, "cell's_moment_muB": 6.0, "highest_filled_and_lowest_empty_level_at_the_sampled_k_points_from_the_vacuum_eV": {"r²SCAN+rVV10": [-4.63, -3.7]}, "atoms_around_the_adatom_A": "W 0.00 0.00 0.00; Se 1.68 -0.97 -1.95; Se -1.68 -0.97 -1.95; Se 0.00 1.94 -1.95; W 0.00 -1.93 -3.61; W 1.68 0.97 -3.61; W -1.68 0.97 -3.61"}, "rearranged structure": {"energy_over_the_lowest_site_eV": -2.938, "nearest_neighbours_A": "1 Se at 2.29, 3 W at 2.57", "height_over_the_clean_slab's_outermost_atom_A": -0.34, "most_displaced_atom_of_the_slab": "Se, by 1.95 Å, with its neighbours 1 W at 2.29 Å", "adatom's_Bader_charge_e": 0.77, "adatom's_Hirshfeld_moment_muB": 0.0, "highest_filled_and_lowest_empty_level_at_the_sampled_k_points_from_the_vacuum_eV": {"r²SCAN+rVV10": [-5.73, -4.38]}, "atoms_around_the_adatom_A": "W 0.00 0.00 0.00; Se 0.01 0.00 2.29; W -1.87 -1.09 -1.37; W 0.01 2.17 -1.37; W 1.88 -1.08 -1.37; Se 0.00 0.00 -2.78; Se -3.38 -0.01 0.33; Se -1.67 2.93 0.32; Se -1.70 -2.92 0.33; Se 1.71 -2.92 0.32; Se 1.69 2.94 0.33; Se 3.39 -0.01 0.32; W -3.32 1.92 -1.33; W 0.00 -3.84 -1.33; W 3.33 1.92 -1.33"}}, "clean_surface": {"band_edges_on_a_Γ_centred_3x3_mesh_from_the_vacuum_eV": {"r²SCAN+rVV10": [-5.41, -3.9], "HSE06+D3(BJ)": [-5.54, -3.71]}, "the_same_at_the_k_points_of_the_adatom's_runs,_which_can_miss_the_edges": {"r²SCAN+rVV10": [-5.55, -3.66], "HSE06+D3(BJ)": [-5.73, -3.45]}}, "free_atom": {"moment_muB": {"r²SCAN+rVV10": 6.0, "rev-vdW-DF2": 6.0, "PBEsol": 6.0, "HSE06+D3(BJ)": 6.0}, "note": "Each is that method's lowest state, while the real atom has 4 unpaired electrons (by ASE's table)."}, "notes_on_the_results": {"doubts": ["The search met a structure in which the atom has gone beneath the surface, or displaced or reacted with its atoms, and which is 2.94 eV lower in r²SCAN+rVV10. So any barriers are those of a metastable adatom, and the barrier to that structure, which wasn't calculated, may be lower."]}, "run_times": ["r²SCAN+rVV10 scan of a sheet's lattice constant in the DFT code (3 atoms): 15 s on 8 vCPUs (AMD EPYC).", "r²SCAN+rVV10 relaxation of a clean slab (48 atoms): 191 s on 16 vCPUs (AMD EPYC).", "search for sites and paths on the learned potential PET-MAD-S v1.6.0 (49 atoms): 171 s on 8 vCPUs (AMD EPYC).", "r²SCAN+rVV10 single points that steer the search in the DFT code, 6 runs (49 atoms): 12 to 26 s each on one H100.", "search for sites and paths on the learned potential PET-OMat-S v1.0.0, corrected to the DFT points so far, 3 runs (49 atoms): 59 to 87 s each on 8 vCPUs (Intel Xeon).", "r²SCAN+rVV10 points that settle a minimum, and its search for lower states, in the DFT code, 3 runs (49 atoms): 30 to 37 s each on one H100.", "r²SCAN+rVV10 points that settle a saddle, and its search for lower states, in the DFT code (49 atoms): 39 s on one H100.", "r²SCAN+rVV10 single point of a clean slab, with the search for lower states, in the DFT code (48 atoms): 185 s on 16 vCPUs (AMD EPYC).", "r²SCAN+rVV10 states of a free atom in the DFT code (1 atoms): 31 s on 8 vCPUs (AMD EPYC).", "r²SCAN+rVV10 single point of a clean slab, for its band edges, in the DFT code (48 atoms): 9 s on one H200.", "r²SCAN+rVV10 single points for the adatom's vibrations in the DFT code, 2 runs (49 atoms): 20 to 21 s each on one H100.", "rev-vdW-DF2 scan of a sheet's lattice constant in the DFT code (3 atoms): 22 s on 8 vCPUs (AMD EPYC).", "rev-vdW-DF2 relaxation of a clean slab, 2 runs (48 atoms): 12 to 68 s each on 16 vCPUs (AMD EPYC).", "rev-vdW-DF2 single point of a clean slab, with the search for lower states, in the DFT code (48 atoms): 46 s on 16 vCPUs (AMD EPYC).", "rev-vdW-DF2 states of a free atom in the DFT code (1 atoms): 30 s on 8 vCPUs (AMD EPYC).", "rev-vdW-DF2 points that settle a minimum, and its search for lower states, in the DFT code, 2 runs (49 atoms): 27 to 29 s each on one H100.", "rev-vdW-DF2 points that settle a saddle, and its search for lower states, in the DFT code (49 atoms): 25 s on one H100.", "PBEsol scan of a sheet's lattice constant in the DFT code (3 atoms): 18 s on 8 vCPUs (AMD EPYC).", "PBEsol relaxation of a clean slab, 2 runs (48 atoms): 9 to 96 s each on 16 vCPUs (AMD EPYC).", "PBEsol single point of a clean slab, with the search for lower states, in the DFT code (48 atoms): 49 s on 16 vCPUs (AMD EPYC).", "PBEsol states of a free atom in the DFT code (1 atoms): 13 s on 8 vCPUs (AMD EPYC).", "PBEsol points that settle a minimum, and its search for lower states, in the DFT code, 2 runs (49 atoms): 25 to 27 s each on one H100.", "PBEsol points that settle a saddle, and its search for lower states, in the DFT code (49 atoms): 34 s on one H100.", "HSE06+D3(BJ) single point of a clean slab, with the search for lower states, in the DFT code (48 atoms): 47 s on one H200.", "HSE06+D3(BJ) states of a free atom in the DFT code (1 atoms): 27 s on 8 vCPUs (AMD EPYC).", "HSE06+D3(BJ) single point of a clean slab, for its band edges, in the DFT code (48 atoms): 10 s on one H200.", "HSE06+D3(BJ) single points, with the search for lower states, in the DFT code (49 atoms): 88 s on one H100."]}